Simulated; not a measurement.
{"formula": "Rb3Tl2Br9", "space_group": "P-3m1", "property": "orbital make-up of the electronic states", "method": {"name": "r²SCAN+rVV10, with Löwdin's projections of the states", "program": "our DFT code", "known_error": "In our tests on 61 crystals, our DFT code and VASP agreed within 0.05 eV on a centre and 1 point on a share nine times in ten, but another choice of orbitals often changes a share by 10 to 60% of itself, and typically moves a centre by 0.1 eV, or by 0.3 for an early metal's d and 0.7 for a metal's p."}, "notes": ["Our DFT code projects the states on free atoms' orbitals, made orthogonal by Löwdin's method, and our own script averages over energy, so counts and shares are approximate.", "A shell's centre is the mean energy of the middle 80% of its filled states, over all its element's atoms, and its marks are the means around their 10% and 90% points. Its count includes its share of the bonds, so a formally empty shell has one too.", "Energies are from the valence-band top, and states are counted down to −17 eV. A shell may have gaps between its marks, so its centre is a mean and needn't be a level. Weight in a distant band can pull a mark far out, and the centre too.", "The shares of the highest filled and the lowest empty state are means over any states that are degenerate with them. Those within 0.3 eV can differ, since a flatter band nearby can outweigh that state.", "The rest of the states lies in shells that aren't named, such as most elements' outer s, or in no orbital, as between the atoms. Most metals' empty p shells aren't projected on, so their neighbours' counts and shares take in part of that weight.", "These states are calculated without spin–orbit coupling, which would split Br 4p, Rb 4p and Tl 6p."], "caution": "The crystal's structure or ground state is in some doubt; see the notes after the results.", "values": {"filled_shells": {"Rb 4p": {"electrons_per_atom": 6.0, "centre_eV": -9.38, "lower_mark_eV": -9.4, "upper_mark_eV": -9.3}, "Tl 6s": {"electrons_per_atom": 1.1, "centre_eV": -5.79, "lower_mark_eV": -11.3, "upper_mark_eV": -4.7}, "Tl 6p": {"electrons_per_atom": 1.5, "centre_eV": null, "lower_mark_eV": null, "upper_mark_eV": -1.5}, "Br 4p": {"electrons_per_atom": 5.4, "centre_eV": -1.17, "lower_mark_eV": -3.0, "upper_mark_eV": -0.3}}, "shares_within_0.3_eV_of_the_valence_band_top_percent": {"Br 4p": 98, "the rest": 1}, "shares_within_0.3_eV_of_the_conduction_band_bottom_percent": {"Br 4p": 51, "Tl 6s": 37, "Tl 6p": 6, "the rest": 7}, "shares_of_the_highest_filled_state_percent": {"Br 4p": 100}, "shares_of_the_lowest_empty_state_percent": {"Br 4p": 46, "Tl 6s": 40, "Tl 6p": 6, "the rest": 8}}, "structure": {"cell": {"a": 7.659, "c": 9.383}, "sites": [["Rb", "1a", 0, 0, 0], ["Rb", "2d", "1/3", "2/3", 0.3368], ["Tl", "2d", "1/3", "2/3", 0.8042], ["Br", "3e", 0.5, 0, 0], ["Br", "6i", 0.1602, 0.8398, 0.6658]], "relaxed_in": "r²SCAN+rVV10", "starting_structure": "a calculated one from the Alexandria database"}, "ground_state": {"method": "r²SCAN+rVV10", "program": "our DFT code", "energy_above_hull_meV_per_atom": 16, "magnetic_order": "none"}, "notes_on_the_results": {"notes": ["Part of Tl 6p lies far down, among the s bands, which pull its lower mark down to −13.7 eV, and can pull its centre too, which comes out at −6.01 eV, so neither is given as a value.", "The highest energy at which Rb 4p holds most of the states is −9.29 eV, and the next band begins 3.00 eV above that.", "The remaining notes are on the crystal's structure and ground state.", "The crystal lies 16 meV per atom above another structure of this formula, one built by analogy with a form of Rb₃Bi₂Br₉, in space group P2_1/c.", "In r²SCAN+rVV10, a gap as narrow as this crystal's is often half the real one, or less."]}, "run_times": {"this_property": ["Our DFT code, r²SCAN+rVV10 single point with density of states (14 atoms, 75 k-points, 486-point k-mesh for the density of states): 55 s on 16 vCPUs (Intel Xeon)."]}}